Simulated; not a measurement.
{"formula": "Ba8In8O19", "space_group": "Cm", "property": "infrared spectrum", "method": {"name": "r²SCAN, from the harmonic vibrations at Γ and the Born charges", "program": "dft", "known_error": "In our tests of r²SCAN on 200 measured infrared and Raman lines of 41 crystals, half of the frequencies were within 1.6% and nine in ten within 7%, soft ones worst, but no intensity was compared with a measurement."}, "notes": ["By symmetry, the optical modes are 54A′ + 48A″, seen in both Raman and infrared spectra.", "Only a few kinds of bond are examined in naming a mode's motion, so it may also stretch others.", "The lines are at their harmonic, transverse frequencies. Stability away from Γ wasn't calculated. Intensities are areas, averaged over directions and for a mole of the formula as it's written. A relative one has the largest as 100. Brackets give the direction of the field that is absorbed. Only the main shares of the kinetic energy are given.", "The remaining notes are on the crystal's structure and ground state.", "The gap of an oxide of Zn, Cd, In or tetravalent Sn in r²SCAN is often half the real one."], "caution": "Some of these results are doubtful; see the notes after them.", "values": {"infrared_active_lines": 102, "strongest_line_cm-1": 254, "its_intensity_km_per_mol": 2947, "total_intensity_km_per_mol": 24353, "highest_polar_longitudinal_frequency_cm-1": 647, "lines": [{"frequency_cm-1": 56, "symmetry": "A′ (⊥ b)", "relative_intensity": 0, "raman_active": true, "kinetic_energy": "Ba 52%, In 42%"}, {"frequency_cm-1": 58, "symmetry": "A″ (∥ b)", "relative_intensity": 0, "raman_active": true, "kinetic_energy": "Ba 58%, In 37%"}, {"frequency_cm-1": 68, "symmetry": "A′ (⊥ b)", "relative_intensity": 0, "raman_active": true, "kinetic_energy": "Ba 70%, In 17%"}, {"frequency_cm-1": 70, "symmetry": "A″ (∥ b)", "relative_intensity": 0, "raman_active": true, "kinetic_energy": "Ba 94%"}, {"frequency_cm-1": 73, "symmetry": "A′ (⊥ b)", "relative_intensity": 3, "raman_active": true, "kinetic_energy": "In 47%, Ba 39%"}, {"frequency_cm-1": 74, "symmetry": "A″ (∥ b)", "relative_intensity": 0, "raman_active": true, "kinetic_energy": "Ba 85%"}, {"frequency_cm-1": 78, "symmetry": "A′ (⊥ b)", "relative_intensity": 0, "raman_active": true, "kinetic_energy": "Ba 90%"}, {"frequency_cm-1": 79, "symmetry": "A″ (∥ b)", "relative_intensity": 0, "raman_active": true, "kinetic_energy": "Ba 95%"}, {"frequency_cm-1": 84, "symmetry": "A″ (∥ b)", "relative_intensity": 0, "raman_active": true, "kinetic_energy": "Ba 93%"}, {"frequency_cm-1": 84, "symmetry": "A′ (⊥ b)", "relative_intensity": 0, "raman_active": true, "kinetic_energy": "Ba 64%, In 32%"}, {"frequency_cm-1": 86, "symmetry": "A′ (⊥ b)", "relative_intensity": 0, "raman_active": true, "kinetic_energy": "In 58%, Ba 29%"}, {"frequency_cm-1": 88, "symmetry": "A″ (∥ b)", "relative_intensity": 0, "raman_active": true, "kinetic_energy": "Ba 96%"}, {"frequency_cm-1": 89, "symmetry": "A′ (⊥ b)", "relative_intensity": 0, "raman_active": true, "kinetic_energy": "Ba 59%, In 35%"}, {"frequency_cm-1": 90, "symmetry": "A″ (∥ b)", "relative_intensity": 0, "raman_active": true, "kinetic_energy": "Ba 88%"}, {"frequency_cm-1": 92, "symmetry": "A′ (⊥ b)", "relative_intensity": 2, "raman_active": true, "kinetic_energy": "Ba 57%, In 33%"}, {"frequency_cm-1": 92, "symmetry": "A′ (⊥ b)", "relative_intensity": 0, "raman_active": true, "kinetic_energy": "In 69%, Ba 19%"}, {"frequency_cm-1": 93, "symmetry": "A″ (∥ b)", "relative_intensity": 0, "raman_active": true, "kinetic_energy": "Ba 59%, In 29%"}, {"frequency_cm-1": 95, "symmetry": "A′ (⊥ b)", "relative_intensity": 2, "raman_active": true, "kinetic_energy": "Ba 62%, In 29%"}, {"frequency_cm-1": 100, "symmetry": "A″ (∥ b)", "relative_intensity": 0, "raman_active": true, "kinetic_energy": "Ba 62%, In 30%"}, {"frequency_cm-1": 103, "symmetry": "A′ (⊥ b)", "relative_intensity": 0, "raman_active": true, "kinetic_energy": "Ba 57%, In 38%"}, {"frequency_cm-1": 104, "symmetry": "A″ (∥ b)", "relative_intensity": 0, "raman_active": true, "kinetic_energy": "Ba 84%, In 15%"}, {"frequency_cm-1": 110, "symmetry": "A′ (⊥ b)", "relative_intensity": 2, "raman_active": true, "kinetic_energy": "In 53%, Ba 34%"}, {"frequency_cm-1": 112, "symmetry": "A″ (∥ b)", "relative_intensity": 0, "raman_active": true, "kinetic_energy": "In 50%, Ba 41%"}, {"frequency_cm-1": 118, "symmetry": "A′ (⊥ b)", "relative_intensity": 11, "raman_active": true, "kinetic_energy": "Ba 46%, In 32%, O 22%"}, {"frequency_cm-1": 120, "symmetry": "A″ (∥ b)", "relative_intensity": 0, "raman_active": true, "kinetic_energy": "Ba 81%"}, {"frequency_cm-1": 125, "symmetry": "A″ (∥ b)", "relative_intensity": 0, "raman_active": true, "kinetic_energy": "In 52%, Ba 45%"}, {"frequency_cm-1": 126, "symmetry": "A′ (⊥ b)", "relative_intensity": 4, "raman_active": true, "kinetic_energy": "In 67%, Ba 19%"}, {"frequency_cm-1": 130, "symmetry": "A′ (⊥ b)", "relative_intensity": 10, "raman_active": true, "kinetic_energy": "Ba 43%, In 39%, O 18%"}, {"frequency_cm-1": 130, "symmetry": "A″ (∥ b)", "relative_intensity": 0, "raman_active": true, "kinetic_energy": "In 63%, O 25%"}, {"frequency_cm-1": 133, "symmetry": "A′ (⊥ b)", "relative_intensity": 5, "raman_active": true, "kinetic_energy": "Ba 42%, In 41%, O 18%"}, {"frequency_cm-1": 135, "symmetry": "A′ (⊥ b)", "relative_intensity": 2, "raman_active": true, "kinetic_energy": "In 52%, Ba 36%"}, {"frequency_cm-1": 136, "symmetry": "A″ (∥ b)", "relative_intensity": 0, "raman_active": true, "kinetic_energy": "In 43%, O 35%, Ba 22%"}, {"frequency_cm-1": 140, "symmetry": "A′ (⊥ b)", "relative_intensity": 0, "raman_active": true, "kinetic_energy": "In 50%, Ba 27%, O 22%"}, {"frequency_cm-1": 141, "symmetry": "A′ (⊥ b)", "relative_intensity": 7, "raman_active": true, "kinetic_energy": "In 48%, Ba 42%"}, {"frequency_cm-1": 142, "symmetry": "A″ (∥ b)", "relative_intensity": 0, "raman_active": true, "kinetic_energy": "In 66%, O 22%"}, {"frequency_cm-1": 146, "symmetry": "A′ (⊥ b)", "relative_intensity": 5, "raman_active": true, "kinetic_energy": "In 57%, Ba 25%, O 17%"}, {"frequency_cm-1": 149, "symmetry": "A′ (⊥ b)", "relative_intensity": 9, "raman_active": true, "kinetic_energy": "In 40%, Ba 39%, O 21%"}, {"frequency_cm-1": 150, "symmetry": "A″ (∥ b)", "relative_intensity": 12, "raman_active": true, "kinetic_energy": "In 64%, O 21%"}, {"frequency_cm-1": 159, "symmetry": "A′ (⊥ b)", "relative_intensity": 0, "raman_active": true, "kinetic_energy": "In 43%, Ba 42%"}, {"frequency_cm-1": 162, "symmetry": "A′ (⊥ b)", "relative_intensity": 0, "raman_active": true, "kinetic_energy": "Ba 56%, In 32%"}, {"frequency_cm-1": 162, "symmetry": "A″ (∥ b)", "relative_intensity": 0, "raman_active": true, "kinetic_energy": "O 92%"}, {"frequency_cm-1": 164, "symmetry": "A″ (∥ b)", "relative_intensity": 0, "raman_active": true, "kinetic_energy": "O 68%, In 24%"}, {"frequency_cm-1": 171, "symmetry": "A″ (∥ b)", "relative_intensity": 2, "raman_active": true, "kinetic_energy": "O 62%, In 31%"}, {"frequency_cm-1": 175, "symmetry": "A″ (∥ b)", "relative_intensity": 2, "raman_active": true, "kinetic_energy": "O 79%, In 16%"}, {"frequency_cm-1": 181, "symmetry": "A′ (⊥ b)", "relative_intensity": 22, "raman_active": true, "kinetic_energy": "O 66%, In 29%"}, {"frequency_cm-1": 183, "symmetry": "A″ (∥ b)", "relative_intensity": 2, "raman_active": true, "kinetic_energy": "O 42%, In 40%, Ba 17%"}, {"frequency_cm-1": 190, "symmetry": "A′ (⊥ b)", "relative_intensity": 6, "raman_active": true, "kinetic_energy": "O 73%, In 20%"}, {"frequency_cm-1": 196, "symmetry": "A″ (∥ b)", "relative_intensity": 0, "raman_active": true, "kinetic_energy": "O 52%, In 32%, Ba 16%"}, {"frequency_cm-1": 204, "symmetry": "A′ (⊥ b)", "relative_intensity": 0, "raman_active": true, "kinetic_energy": "O 55%, In 40%"}, {"frequency_cm-1": 210, "symmetry": "A′ (⊥ b)", "relative_intensity": 4, "raman_active": true, "kinetic_energy": "O 70%, In 24%"}, {"frequency_cm-1": 211, "symmetry": "A″ (∥ b)", "relative_intensity": 0, "raman_active": true, "kinetic_energy": "O 56%, In 38%"}, {"frequency_cm-1": 215, "symmetry": "A″ (∥ b)", "relative_intensity": 0, "raman_active": true, "kinetic_energy": "O 65%, In 31%"}, {"frequency_cm-1": 219, "symmetry": "A″ (∥ b)", "relative_intensity": 0, "raman_active": true, "kinetic_energy": "O 61%, In 34%"}, {"frequency_cm-1": 223, "symmetry": "A′ (⊥ b)", "relative_intensity": 7, "raman_active": true, "kinetic_energy": "O 67%, In 29%"}, {"frequency_cm-1": 227, "symmetry": "A″ (∥ b)", "relative_intensity": 5, "raman_active": true, "kinetic_energy": "O 86%"}, {"frequency_cm-1": 228, "symmetry": "A′ (⊥ b)", "relative_intensity": 7, "raman_active": true, "kinetic_energy": "In 50%, O 43%"}, {"frequency_cm-1": 229, "symmetry": "A″ (∥ b)", "relative_intensity": 4, "raman_active": true, "kinetic_energy": "O 74%, In 17%"}, {"frequency_cm-1": 235, "symmetry": "A′ (⊥ b)", "relative_intensity": 46, "raman_active": true, "kinetic_energy": "O 89%"}, {"frequency_cm-1": 236, "symmetry": "A″ (∥ b)", "relative_intensity": 10, "raman_active": true, "kinetic_energy": "O 93%"}, {"frequency_cm-1": 239, "symmetry": "A′ (⊥ b)", "relative_intensity": 22, "raman_active": true, "kinetic_energy": "O 88%"}, {"frequency_cm-1": 241, "symmetry": "A′ (⊥ b)", "relative_intensity": 3, "raman_active": true, "kinetic_energy": "O 89%"}, {"frequency_cm-1": 245, "symmetry": "A″ (∥ b)", "relative_intensity": 10, "raman_active": true, "kinetic_energy": "In 60%, O 32%"}, {"frequency_cm-1": 254, "symmetry": "A′ (⊥ b)", "relative_intensity": 100, "raman_active": true, "kinetic_energy": "O 88%"}, {"frequency_cm-1": 256, "symmetry": "A″ (∥ b)", "relative_intensity": 91, "raman_active": true, "kinetic_energy": "O 83%"}, {"frequency_cm-1": 262, "symmetry": "A′ (⊥ b)", "relative_intensity": 15, "raman_active": true, "kinetic_energy": "O 97%"}, {"frequency_cm-1": 263, "symmetry": "A″ (∥ b)", "relative_intensity": 2, "raman_active": true, "kinetic_energy": "O 65%, In 30%"}, {"frequency_cm-1": 268, "symmetry": "A′ (⊥ b)", "relative_intensity": 14, "raman_active": true, "kinetic_energy": "O 95%"}, {"frequency_cm-1": 271, "symmetry": "A″ (∥ b)", "relative_intensity": 23, "raman_active": true, "kinetic_energy": "O 84%"}, {"frequency_cm-1": 273, "symmetry": "A′ (⊥ b)", "relative_intensity": 2, "raman_active": true, "kinetic_energy": "O 92%"}, {"frequency_cm-1": 275, "symmetry": "A″ (∥ b)", "relative_intensity": 1, "raman_active": true, "kinetic_energy": "O 96%"}, {"frequency_cm-1": 277, "symmetry": "A′ (⊥ b)", "relative_intensity": 9, "raman_active": true, "kinetic_energy": "O 87%"}, {"frequency_cm-1": 285, "symmetry": "A″ (∥ b)", "relative_intensity": 0, "raman_active": true, "kinetic_energy": "O 94%"}, {"frequency_cm-1": 285, "symmetry": "A′ (⊥ b)", "relative_intensity": 6, "raman_active": true, "kinetic_energy": "O 92%"}, {"frequency_cm-1": 291, "symmetry": "A″ (∥ b)", "relative_intensity": 10, "raman_active": true, "kinetic_energy": "O 95%"}, {"frequency_cm-1": 298, "symmetry": "A′ (⊥ b)", "relative_intensity": 2, "raman_active": true, "kinetic_energy": "O 94%"}, {"frequency_cm-1": 308, "symmetry": "A′ (⊥ b)", "relative_intensity": 8, "raman_active": true, "kinetic_energy": "O 80%, In 19%"}, {"frequency_cm-1": 325, "symmetry": "A′ (⊥ b)", "relative_intensity": 0, "raman_active": true, "kinetic_energy": "O 92%"}, {"frequency_cm-1": 337, "symmetry": "A″ (∥ b)", "relative_intensity": 8, "raman_active": true, "kinetic_energy": "O 97%"}, {"frequency_cm-1": 355, "symmetry": "A″ (∥ b)", "relative_intensity": 14, "raman_active": true, "kinetic_energy": "O 94%"}, {"frequency_cm-1": 362, "symmetry": "A″ (∥ b)", "relative_intensity": 0, "raman_active": true, "kinetic_energy": "O 100%", "motion": "stretches In–O"}, {"frequency_cm-1": 362, "symmetry": "A′ (⊥ b)", "relative_intensity": 8, "raman_active": true, "kinetic_energy": "O 87%"}, {"frequency_cm-1": 374, "symmetry": "A″ (∥ b)", "relative_intensity": 2, "raman_active": true, "kinetic_energy": "O 91%"}, {"frequency_cm-1": 385, "symmetry": "A′ (⊥ b)", "relative_intensity": 0, "raman_active": true, "kinetic_energy": "O 88%"}, {"frequency_cm-1": 387, "symmetry": "A″ (∥ b)", "relative_intensity": 0, "raman_active": true, "kinetic_energy": "O 99%"}, {"frequency_cm-1": 468, "symmetry": "A″ (∥ b)", "relative_intensity": 10, "raman_active": true, "kinetic_energy": "O 92%", "motion": "stretches In–O"}, {"frequency_cm-1": 470, "symmetry": "A′ (⊥ b)", "relative_intensity": 27, "raman_active": true, "kinetic_energy": "O 97%", "motion": "stretches In–O"}, {"frequency_cm-1": 477, "symmetry": "A″ (∥ b)", "relative_intensity": 1, "raman_active": true, "kinetic_energy": "O 91%", "motion": "stretches In–O"}, {"frequency_cm-1": 505, "symmetry": "A′ (⊥ b)", "relative_intensity": 15, "raman_active": true, "kinetic_energy": "O 95%", "motion": "stretches In–O"}, {"frequency_cm-1": 509, "symmetry": "A′ (⊥ b)", "relative_intensity": 32, "raman_active": true, "kinetic_energy": "O 96%", "motion": "stretches In–O"}, {"frequency_cm-1": 515, "symmetry": "A′ (⊥ b)", "relative_intensity": 25, "raman_active": true, "kinetic_energy": "O 95%", "motion": "stretches In–O"}, {"frequency_cm-1": 520, "symmetry": "A′ (⊥ b)", "relative_intensity": 3, "raman_active": true, "kinetic_energy": "O 95%", "motion": "stretches In–O"}, {"frequency_cm-1": 540, "symmetry": "A″ (∥ b)", "relative_intensity": 46, "raman_active": true, "kinetic_energy": "O 90%", "motion": "stretches In–O"}, {"frequency_cm-1": 543, "symmetry": "A″ (∥ b)", "relative_intensity": 15, "raman_active": true, "kinetic_energy": "O 90%", "motion": "stretches In–O"}, {"frequency_cm-1": 565, "symmetry": "A′ (⊥ b)", "relative_intensity": 58, "raman_active": true, "kinetic_energy": "O 94%", "motion": "stretches In–O"}, {"frequency_cm-1": 570, "symmetry": "A″ (∥ b)", "relative_intensity": 0, "raman_active": true, "kinetic_energy": "O 94%", "motion": "stretches In–O"}, {"frequency_cm-1": 570, "symmetry": "A′ (⊥ b)", "relative_intensity": 25, "raman_active": true, "kinetic_energy": "O 94%", "motion": "stretches In–O"}, {"frequency_cm-1": 577, "symmetry": "A′ (⊥ b)", "relative_intensity": 6, "raman_active": true, "kinetic_energy": "O 97%", "motion": "stretches In–O"}, {"frequency_cm-1": 598, "symmetry": "A″ (∥ b)", "relative_intensity": 7, "raman_active": true, "kinetic_energy": "O 94%", "motion": "stretches In–O"}, {"frequency_cm-1": 613, "symmetry": "A′ (⊥ b)", "relative_intensity": 3, "raman_active": true, "kinetic_energy": "O 99%", "motion": "stretches In–O"}, {"frequency_cm-1": 629, "symmetry": "A′ (⊥ b)", "relative_intensity": 0, "raman_active": true, "kinetic_energy": "O 97%", "motion": "stretches In–O"}, {"frequency_cm-1": 644, "symmetry": "A″ (∥ b)", "relative_intensity": 0, "raman_active": true, "kinetic_energy": "O 99%", "motion": "stretches In–O"}, {"frequency_cm-1": 645, "symmetry": "A′ (⊥ b)", "relative_intensity": 2, "raman_active": true, "kinetic_energy": "O 98%", "motion": "stretches In–O"}]}, "structure": {"cell": {"a": 8.632, "b": 16.593, "c": 8.498, "beta": 91.66}, "sites": [["Ba", "4b", 0, 0.1372, 0], ["Ba", "4b", -0.0008, 0.36, 0.5024], ["Ba", "4b", 0.0183, 0.3614, 0.9884], ["Ba", "4b", 0.0235, 0.1454, 0.4871], ["In", "2a", 0.2398, 0, 0.7801], ["In", "2a", 0.3007, 0, 0.2261], ["In", "2a", 0.7503, 0, 0.3308], ["In", "2a", 0.8013, 0, 0.6852], ["In", "4b", 0.2585, 0.2526, 0.2419], ["In", "4b", 0.2576, 0.2527, 0.7441], ["O", "2a", 0.0053, 0, 0.8278], ["O", "2a", 0.365, 0, 0.9926], ["O", "2a", 0.5077, 0, 0.3554], ["O", "4b", 0.0074, 0.2412, 0.7469], ["O", "4b", 0.008, 0.2595, 0.2471], ["O", "4b", 0.2162, 0.1133, 0.2605], ["O", "4b", 0.2198, 0.3883, 0.7602], ["O", "4b", 0.2604, 0.2583, 0.4926], ["O", "4b", 0.2619, 0.243, 0.9933], ["O", "4b", 0.275, 0.1144, 0.702], ["O", "4b", 0.2832, 0.39, 0.2181]], "relaxed_in": "r²SCAN", "starting_structure": "a calculated one from the Materials Project"}, "ground_state": {"method": "r²SCAN", "program": "dft", "energy_above_hull_meV_per_atom": 15, "magnetic_order": "none"}, "notes_on_the_results": {"notes": ["The second strongest line, at 256 cm⁻¹, is 91% as strong as the strongest, so a small error could make them change places.", "The Born charges, as means over directions and each element's atoms, are 2.65 for Ba, 3.04 for In and −2.40 for O. A line's dipole needn't follow from the mean Born charges, since their principal values run from 1.64 to 3.60 for In and from −3.63 to −1.50 for O."]}, "run_times": {"this_property": ["r²SCAN DFPT Γ-point phonons, permittivity and Born charges with their ground state (35 atoms, 32 k-points, further k-points of its own for the field's response): 4.5 min on 16 vCPUs (AMD EPYC)."]}}